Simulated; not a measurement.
{"formula": "Ba5Ru2O10", "space_group": "C222_1", "property": "relaxed structure and formation energy", "method": {"name": "r²SCAN", "program": "dft", "known_error": "On oxides and halides in our tests, it missed measured formation enthalpies by 0.07 eV per atom and volumes by 1% on average. Its competing phases and elements may have used one too. Put on one zero, their energies agreed within 0.13 meV per atom in nine of ten, but about one magnetic run in fifty ended in another state."}, "notes": ["A learned potential took the relaxation's first steps, and DFT finished it. No distortion of lower symmetry was looked for, except any that an order of spins or orbitals brings, so the crystal may be unstable against one.", "The hull is built from a list of measured and predicted phases of these elements, in the same method. Most of those were relaxed by a learned potential and then loosely by DFT, which in a few left the potential's cell as it was.", "In our tests the cohesive energies of 22 transition metals missed by 0.4 eV per atom on average, and a compound carries its elements' errors in proportion.", "A label such as Ba1 counts that element's sites, in the structure's order.", "The formation energy is relative to bcc Ba, hcp Ru and O₂ molecules.", "Its gap is called direct or indirect in the zone of the magnetic cell, which is twice as large as the crystal's primitive cell and folds its bands.", "The calculation leaves out spin–orbit coupling, which is strong on Ru, and can change or remove the moments, and with them the order and any gap.", "r²SCAN can choose the wrong magnetic order, or give one to a crystal that really has none."], "caution": "Some of these results are doubtful; see the notes after them.", "values": {"formation_energy_eV_per_atom": -2.357, "energy_above_hull_meV_per_atom": 0, "cohesive_energy_eV_per_atom": 5.37, "band_gap_eV": 1.39, "gap_is_direct": false, "least_direct_gap_eV": 1.44, "density_g_per_cm3": 6.29, "volume_Å3_per_atom": 16.3, "magnetic_order": "antiferromagnetic", "kind_of_order_is_decided_in_this_method": true, "net_moment_μB_per_formula_unit": 0.0, "dimensions_of_bonding": 3, "is_polar": false, "nearest_neighbours_Å": {"Ru–O": 1.89, "Ba–O": 2.51}, "neighbours": {"Ba1": "12 O at 2.98 to 3.06 Å [BaO₁₂ anticuboctahedron]", "Ba2": "10 O at 2.51 to 3.08 Å", "Ba3": "8 O (7 at 2.51 to 2.99 and 1 at 3.62 Å), 1 Ru at 3.38 Å and 3 Ba (1 at 3.41 and 2 at 3.54 Å) [1 more O at 4.23 Å]", "Ru": "6 O at 1.89 to 2.06 Å [RuO₆ octahedron, angles 80 to 96°]", "O1": "6 Ba (2 at 2.51, 2 at 2.71 and 2 at 3.62 Å)", "O2 and O4": "2 Ru at 2.03 to 2.06 Å (83 to 84° apart) and 4 Ba at 2.78 to 3.00 Å", "O3 and O5": "1 Ru at 1.89 Å and 5 Ba at 2.61 to 3.08 Å", "O6": "1 Ru at 1.89 Å and 5 Ba (1 at 2.51 and 4 at 2.98 to 3.04 Å)"}, "shortest_distances_of_other_pairs_Å": {"Ru–Ru": 2.73}, "lowest_mixture_of_other_formulas": [{"formula": "Ba5Ru3O12", "space_group": "Pnma", "share_of_atoms": 0.588, "formation_energy_eV_per_atom": -2.221, "structure_is_by_analogy": true}, {"formula": "Ba5Ru2O9(O2)", "space_group": "C2/c", "share_of_atoms": 0.265, "formation_energy_eV_per_atom": -2.271, "structure_is_from": "the Materials Project"}, {"formula": "BaO", "space_group": "Fm-3m", "share_of_atoms": 0.147, "formation_energy_eV_per_atom": -2.759, "structure_is_from": "the Materials Project"}], "energy_above_that_mixture_meV_per_atom": -44}, "measured": ["Measured on Ba5Ru2O10 (P63/mmc): volume 16.32 Å³/atom (293 K, diffraction)."], "structure": {"cell": {"a": 5.976, "b": 10.368, "c": 17.887}, "sites": [["Ba", "4b", 0, 0.1651, 0.25], ["Ba", "8c", 0.0038, 0.4985, 0.1346], ["Ba", "8c", 0.0288, 0.1625, 0.4851], ["Ru", "8c", 0.0028, 0.168, 0.8262], ["O", "4a", 0.6194, 0, 0], ["O", "4b", 0, 0.6843, 0.25], ["O", "8c", 0.0171, 0.0131, 0.8817], ["O", "8c", 0.2216, 0.095, 0.748], ["O", "8c", 0.2242, 0.2465, 0.6156], ["O", "8c", 0.2386, 0.2429, 0.8817]], "relaxed_in": "r²SCAN", "before_relaxation": {"source": "a guess, made by putting other elements into another crystal's structure, and relaxing or resizing it with learned potentials", "space_group": "Cmc2_1", "cell": {"a": 5.93, "b": 10.404, "c": 17.66}, "sites": [["Ba", "4a", 0, 0.0022, 0], ["Ba", "4a", 0, 0.0028, 0.2671], ["Ba", "4a", 0, 0.3197, 0.1194], ["Ba", "4a", 0, 0.3331, 0.8833], ["Ba", "4a", 0, 0.345, 0.648], ["Ru", "4a", 0, 0.3306, 0.4556], ["Ru", "4a", 0, 0.3355, 0.3113], ["O", "4a", 0, 0.0679, 0.1335], ["O", "4a", 0, 0.1832, 0.3819], ["O", "4a", 0, 0.4809, 0.5176], ["O", "4a", 0, 0.4882, 0.2503], ["O", "8b", 0.2261, 0.2495, 0.5153], ["O", "8b", 0.2258, 0.4094, 0.3843], ["O", "8b", 0.2351, 0.2643, 0.2513]]}}, "notes_on_the_results": {"notes": ["The crystal's relaxation began in space group Cmc2_1 with 34 atoms in the primitive cell, and didn't keep that symmetry.", "Through its 12 O, Ba1 shares faces with 8 Ba and 6 Ru, and corners with 12 Ba. Through its 10 O, Ba2 shares faces with 8 Ba and 3 Ru, edges with 2 Ba, and corners with 7 Ba and 3 Ru. Through its 8 O, Ba3 shares faces with 8 Ba and 1 Ru, edges with 2 Ba, and corners with 6 Ba and 3 Ru. Through its 6 O, Ru shares faces with 7 Ba and 1 Ru, and corners with 6 Ba.", "Another structure of this formula, a measured one (COD 4030644) in space group P6_3/mmc, lies 10 meV per atom above the crystal.", "Without a U, the gap in r²SCAN of a compound with moments on an open d shell can be several times too narrow."]}, "run_times": {"relaxation_and_ground_state": ["The learned potential PET-MAD, first guess at the structure, which DFT may not use (34 atoms): 14 s on 4 vCPUs (AMD EPYC).", "r²SCAN single point (34 atoms, 24 k-points, spin-polarised): 46 s on 16 vCPUs (AMD EPYC).", "r²SCAN relaxation (34 atoms, 50 k-points, spin-polarised, 7 steps): 5.8 min on 16 vCPUs (AMD EPYC).", "r²SCAN single point, 24 runs: from 22 s (34 atoms, 50 k-points, light settings) to 2.1 min (68 atoms, 40 k-points, spin-polarised) on 16 vCPUs (AMD EPYC), summing to 23 min.", "r²SCAN relaxation, 3 runs (spin-polarised): from 39 s (34 atoms, 24 k-points, 7 steps) to 2.4 min (68 atoms, 12 k-points, 8 steps) on 16 vCPUs (AMD EPYC), summing to 5.0 min.", "r²SCAN single point with band energies, 2 runs (68 atoms, 40 k-points, spin-polarised): 2.7 min (bands at 34 k-points) and 3.7 min (bands at 33 k-points) on 16 vCPUs (AMD EPYC).", "Together these used 11 vCPU-hours."]}}